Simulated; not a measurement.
{"formula": "CsTlOsCl6", "space_group": "C2", "property": "refractive index and optical absorption", "method": {"name": "r²SCAN+rVV10 by independent particles, moved to HSE06's gap, without excitons, local fields, phonons or spin–orbit coupling", "program": "dft", "known_error": "We have no test on magnets, and in our tests on 54 other crystals with direct gaps over 1.2 eV, it missed the refractive index measured below the gap by 3% on average."}, "notes": ["Spin–orbit coupling, which is left out, may change the gap and this spectrum.", "The onsets share the error of HSE06's gap. In our one test on a magnet of a 4d or 5d metal HSE06's gap was about 2 eV wider than the measured one, and in 44 magnetic insulators of 3d metals it missed by 0.7 eV on average.", "The remaining notes are on the crystal's structure and ground state.", "Without a U, the gap in r²SCAN+rVV10 of a compound with moments on an open d shell can be several times too narrow.", "The magnetic orders were compared without spin–orbit coupling, which is strong on Os, and can change which is lowest.", "r²SCAN+rVV10 can choose the wrong magnetic order, or give one to a crystal that really has none."], "caution": "Some of these results are doubtful; see the notes after them.", "structure": {"cell": {"a": 6.867, "b": 13.679, "c": 6.578, "beta": 94.08}, "sites": [["Cs", "2a", 0, 0, 0], ["Tl", "2b", 0, 0.3512, 0.5], ["Os", "2b", 0, 0.6711, 0.5], ["Cl", "4c", 0.1018, 0.5507, 0.2801], ["Cl", "4c", 0.1041, 0.7915, 0.28], ["Cl", "4c", 0.1927, 0.1728, 0.3189]], "relaxed_in": "r²SCAN+rVV10", "starting_structure": "a calculated one from the Alexandria database"}, "values": {"refractive_index_at_long_wavelengths": 1.97, "electronic_permittivity": 3.87, "refractive_index_at_589_nm": 1.41, "refractive_index_at_589_nm_by_polarisation": {"along b": 0.71, "along a": 1.64, "perpendicular to the ab plane": 1.89}, "birefringence_at_long_wavelengths": 0.257, "birefringence_at_589_nm": 1.173, "abbe_number": null, "onset_of_direct_absorption_at_1_per_μm_eV": 1.45, "onset_above_band_gap_eV": 0.03, "onset_of_direct_absorption_at_10_per_μm_eV": 1.92, "direct_absorption_at_589_nm_per_μm": 6.2, "efficiency_of_an_ideal_solar_cell_0.5_μm_thick_by_direct_absorption_percent": 22.4}, "ground_state": {"method": "r²SCAN+rVV10", "program": "dft", "energy_above_hull_meV_per_atom": 131, "magnetic_order": "antiferromagnetic"}, "notes_on_the_results": {"notes": ["Every transition is moved up by 1.02 eV, which makes the least direct gap 1.45 eV, as in HSE06. The band gap in HSE06 is 1.42 eV, and without phonons nothing is absorbed between the two.", "The transition across r²SCAN+rVV10's least direct gap is weak: its Kane energy 2|p|²/m is 0.03 eV, as a mean over polarisations. No transition at that point up to 3.0 eV higher has a mean Kane energy of 1 eV.", "The polarisations' onsets lie close together: their spread, from where one reaches 1 per μm to where all do, is 0.06 eV.", "Up to 8 eV, the mean ε₂, smoothed by 0.1 eV, has 7 peaks, of which the lowest in energy and the most prominent are 1.4 at 1.5 eV, 2.2 at 2.0 eV, 2.4 at 4.2 eV and 6.3 at 7.7 eV.", "Light of 589 nm lies above the direct gap, so the index there is the real part of a complex one, which we haven't tested and which can change fast with the wavelength. The mean index doesn't rise from 656 nm to 486, where it is 2.46 and 2.23, so it has no Abbe number.", "The mean indices, the absorption, its onsets and the efficiency are from n and k averaged over the three principal polarisations, whose permittivities are the eigenvalues of the complex tensor. The electronic permittivity is the mean of those eigenvalues in the static limit, and so needn't be the mean index squared. At 589 nm the three polarisations have indices of 0.71, 1.64 and 1.89, and coefficients 4πk/λ of 14, 4.4 and 0.36 per μm. Where the polarisations differ much, a real film or powder can be far from their mean, depending on its grains' size and orientation. Strong transitions at lower photon energies push at least one polarisation's ε₁ near or below zero there. Local fields and those transitions' lifetimes would move and weaken that resonance, so the values at this wavelength are only rough.", "Sunlight (AM1.5G) offers 32.0 mA/cm² above the band gap of 1.42 eV, of which a film 500 nm thick on a mirror, with no reflection at its front, absorbs 21.8. With only the radiative loss of a perfect absorber with that gap, a film's efficiency would be 22.4%. That is as uncertain as the absorption near the edge.", "The shift exceeds the gap that it corrects, so the strength of the absorption near the edge is uncertain. Where that absorption is strong, the index is uncertain too, even at long wavelengths. In a magnet one shift for all transitions is crude, and those within an ion's own shell, which colour many such crystals, are missing. With Tl, spin–orbit coupling could lower the edge by anything from almost nothing to about 1.2 eV, and no value from this spectrum is corrected for that. If p, d or f levels of Tl and Os form a band edge, spin–orbit coupling mixes them, which can brighten a weak or forbidden transition, though not one that parity forbids.", "The remaining notes are on the crystal's structure and ground state.", "The crystal's relaxation began in space group P312 with 9 atoms in the primitive cell, and didn't keep that symmetry."]}, "run_times": {"this_property": ["HSE06 single point with band energies (18 atoms, 12 k-points, bands at 5 k-points, spin-polarised): 97 s on 16 vCPUs (Intel Xeon).", "r²SCAN+rVV10 single point with independent-particle optics (18 atoms, 75 k-points, 196 bands, k·p interpolation between the k-points, spin-polarised): 66 s on 16 vCPUs (AMD EPYC).", "r²SCAN+rVV10 single point with independent-particle optics (18 atoms, 75 k-points, 1 k-point for the optics, 35 empty bands, spin-polarised): 2.3 min on 16 vCPUs (Intel Xeon).", "Together these used 80 vCPU-minutes."]}}